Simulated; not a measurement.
{"formula": "KCu3Te2", "space_group": "C2/m", "property": "point defect", "of": {"defect": "Mg on Cu's site", "site": ["Cu", "4i", 0.3004, 0, 0.5227]}, "method": {"name": "r²SCAN supercell at one k-point, searched from several starting structures in PBEsol, corrected for its size, and set against HSE06's band edges", "program": "VASP 6.6.1, with our DFT code for the band edges and the permittivity, and pydefect 0.10.1 for the correction", "known_error": "Twenty donors' levels were 0.15 eV from measured ones on average, but the seven deeper than 0.1 eV were 0.4 off and the worst 1.4; formation energies were 0.5 eV off for Schottky and Frenkel pairs, nearly all in halides, and a like calculation of neutral oxygen vacancies was 0.8 eV off."}, "notes": ["The band edges are HSE06's, by our DFT code, 1.4 eV apart. Aligned by the mean electrostatic potential, HSE06's valence-band top lies 0.41 eV below r²SCAN's, and its conduction-band bottom 0.07 eV above r²SCAN's, whose gap is 0.88 eV with the supercell's settings. These values leave out spin–orbit coupling, which narrows the ground state's gap by 0.06 eV. Unless it is said below, a deep level stays put while those edges move, so its depth changes by that edge's shift.", "Only the nearest neighbours are listed, so longer bonds may be left out.", "The remaining notes are on the crystal's structure and ground state.", "r²SCAN puts Cu's and Ag's filled d levels too high, so such a compound's gap is typically 0.6 to 1.1 eV too narrow, and can close."], "caution": "Some of these results are doubtful; see the notes after them.", "values": {"stable_charges": null, "transition_levels": null, "formation_energy_with_fermi_level_at_valence_band_top_eV": null, "formation_energy_with_fermi_level_in_mid_gap_eV": null}, "structure": {"cell": {"a": 16.455, "b": 4.233, "c": 8.694, "beta": 111.02}, "sites": [["K", "4i", 0.1312, 0, 0.0438], ["Cu", "4i", 0.0863, 0, 0.4147], ["Cu", "4i", 0.3004, 0, 0.5227], ["Cu", "4i", 0.4173, 0, 0.4094], ["Te", "4i", 0.2034, 0, 0.6993], ["Te", "4i", 0.4782, 0, 0.7513]], "relaxed_in": "r²SCAN", "starting_structure": "a measured one from the Crystallography Open Database"}, "ground_state": {"method": "r²SCAN", "program": "our DFT code", "energy_above_hull_meV_per_atom": 20, "magnetic_order": "none"}, "notes_on_the_results": {"notes": ["Charges from +1 to −1 were calculated, in a supercell of 48 atoms whose images lie 9.8 Å apart. There, at one mean-value k-point, away from Γ, VASP relaxed twelve defect structures with PBEsol, and then, with r²SCAN, the best at each charge that the defect held. A relaxation stops, often at its first step in the second functional, once it is predicted to gain under 4 meV more in the first or 8 meV in the second, and that gain is counted. One that runs out of steps may have up to 50 meV left. The size correction (after Kumagai and Oba) uses a static permittivity taken as 10 to 20 by axis. In our DFT code's perturbation theory with r²SCAN a polar vibration is too near zero in frequency to fix the permittivity, and that vibration is taken as real and very soft. Of three sites it is on the one that is lowest at a charge of +1, by 0.03 and 0.24 eV in PBEsol. Its other charges were started only there, and on another site its levels may differ.", "The defect's levels aren't settled, since at a charge of −1 the whole cell rearranged. Started from the same rearrangement, the perfect supercell gains nothing that matters in PBEsol, so the rearrangement is the defect's own, and reaches too far for this cell.", "The study goes on without counting those runs of the defect, so none of the numbers below is settled. That leaves no calculated state at a charge of −1, though one there may be stable. It may lie far lower, so any formation energy below may be far too high, and any charge beyond those that were calculated is a guess. As the Fermi level rises through the gap, the defect's charge goes from +1 to 0. (+1/0) is shallow: no deeper state of its electron was found, and a hydrogen-like model with a calculated band mass of 0.19 free-electron masses binds it by roughly 0.015 eV.", "At a charge of +1, it has 5 Cu at 2.67 to 3.23 Å and 4 Te at 2.74 to 2.88 Å, where Cu had 5 Cu at 2.46 to 2.74 Å and 4 Te at 2.58 to 2.89 Å.", "Formation energy, not settled: 1.21 eV with the Fermi level in mid-gap (0.53 eV at the valence-band top and 1.87 eV at the conduction-band bottom), under the conditions of growth that favour the defect most, with chemical potentials, counted from the elements at 0 K, of −1.83 eV for Mg and 0.00 eV for Cu, in equilibrium with elemental Cu, solid KCu₂Te₂ (structure by analogy) and solid K₂Mg₃Te₄ (structure by analogy). These energies put the crystal 20 meV per atom above its competing phases of other formulas, which is within the functional's error, so it is taken as level with them, which narrows the chemical potentials' range or fixes them.", "At a charge of −1 at least one starting structure didn't settle, or rearranged the whole cell, and is left out. At a charge of −1 the extra electrons spread widely from each of the search's usual starting structures that settled in PBEsol, whose conduction band lies too low. So four distorted starting structures were relaxed again at a k-point where that band lies 0.30 eV higher. The lowest structure that kept those electrons localised is the best at that charge back at the usual k-point, but its distortion reaches too far for this cell. A DX centre isn't ruled out.", "These further numbers aren't settled. A state at a charge of −1 isn't counted, since the whole cell rearranged. If it is counted, then by r²SCAN's own states, at +1 and −1, (+1/−1) lies 0.55 eV below the conduction-band bottom. In PBEsol the perfect supercell rearranges too, and falls by 0.26 eV, so a rearranged cell's energy may include a gain that isn't the defect's.", "The test by which the rearrangement is called the defect's own counts from a perfect supercell that had already rearranged with no defect. By PBEsol, that cell's atoms had moved by 0.28 Å in the root mean square, and it had fallen by 0.26 eV (5 meV per atom). So at the search's rough settings the crystal itself isn't stable, and the rearrangement may not be the defect's own."]}, "run_times": {"this_property": ["Our DFT code, r²SCAN single point (12 atoms, 36 k-points): 8 s on 4 vCPUs (Intel Xeon 6975P-C).", "Our DFT code, HSE06 single point with band energies (12 atoms, 60 k-points, bands at 3 k-points): 1.7 min on 16 vCPUs (AMD EPYC 9R45).", "Our DFT code, HSE06 single point (12 atoms, 60 k-points): 71 s on 16 vCPUs (AMD EPYC 9R45).", "Our DFT code, r²SCAN single point with band energies (12 atoms, 80 k-points, bands at 4 k-points): 5 s on 16 vCPUs (Intel Xeon).", "Our DFT code, r²SCAN DFPT Γ-point phonons, permittivity and Born charges with their ground state (12 atoms, 96 k-points, further k-points of its own for the field's response): 2.1 min on 16 vCPUs (Intel Xeon).", "pydefect, finite-size charge corrections, 13 runs: 2 to 3 s each on 4 vCPUs, summing to 35 s.", "Its runs, timed or not, include those on the perfect crystal, and any on an element, but not those behind its hull of competing phases."]}}